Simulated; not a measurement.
{"formula": "Sr5IrAg", "space_group": "C2/c", "property": "electric field gradients and quadrupole couplings", "method": {"name": "r²SCAN", "program": "dft", "known_error": "These runs use's own PAW data, which differ from the ground state's."}, "notes": ["The gradients are for atoms at rest. Vzz is the tensor's principal value of largest size. A coupling is the size of eQVzz/h, for the isotope's tabulated quadrupole moment Q (Stone, IAEA, INDC(NDS)-0833, 2021). A site's number counts its element's sites in the structure's order.", "Spin–orbit coupling is left out, which can move the gradients at and beside Ir. In our tests it moved some heavy elements' by next to nothing, and Bi's in Bi₂Se₃ by over half."], "caution": "Some of these results are doubtful; see the notes after them.", "values": {"sites": {"Sr1": {"Vzz_1e21_V_per_m2": -6.3, "asymmetry": 0.85, "isotope": "87Sr", "quadrupole_coupling_size_MHz": 46.5, "highest_NQR_line_MHz": 7.28}, "Sr2": {"Vzz_1e21_V_per_m2": -5.05, "asymmetry": 0.42, "isotope": "87Sr", "quadrupole_coupling_size_MHz": 37.2, "highest_NQR_line_MHz": 6.11}, "Sr3": {"Vzz_1e21_V_per_m2": -6.58, "asymmetry": 0.15, "isotope": "87Sr", "quadrupole_coupling_size_MHz": 48.5, "highest_NQR_line_MHz": 8.07}, "Ir": {"Vzz_1e21_V_per_m2": -3.82, "asymmetry": 0.96, "Vzz_axis": "at 63° to its shortest bond (to Sr)", "isotope": "191Ir", "quadrupole_coupling_size_MHz": 75.4, "highest_NQR_line_MHz": 43.1}, "Ag": {"Vzz_1e21_V_per_m2": 2.77, "asymmetry": 0.88}}}, "structure": {"cell": {"a": 13.146, "b": 9.286, "c": 11.062, "beta": 113.62}, "sites": [["Sr", "4e", 0, 0.0897, 0.25], ["Sr", "8f", 0.0489, 0.2994, 0.966], ["Sr", "8f", 0.2359, 0.0693, 0.6379], ["Ir", "4a", 0, 0, 0], ["Ag", "4e", 0, 0.4391, 0.25]], "relaxed_in": "r²SCAN", "starting_structure": "a calculated one from the Alexandria database"}, "ground_state": {"method": "r²SCAN", "program": "dft", "energy_above_hull_meV_per_atom": 78, "magnetic_order": "none"}, "notes_on_the_results": {"notes": ["By Löwdin's projections in the DFT code, Ir's d orbitals hold 8.39 electrons, and dxy + dx²−y² − (dxz + dyz)/2 − dz² is 0.00, with z along the axis of Vzz. These counts move charge from anions to cations, so they compare only between sites with like neighbours, and to about 0.03 electron. A positive imbalance makes Vzz more positive, but uneven p orbitals, which aren't counted, often outweigh it.", "The gradient at Ir is less sure than the known error says.", "At Sr1, Sr2, Sr3 and Ag, a coarser mesh of k-points may change the gradient by up to a quarter, or by 0.04 × 10²¹ V/m² where it is small.", "Where the asymmetry is near 1, Vzz's sign and axis say little."]}, "run_times": {"this_property": ["r²SCAN single point with electric field gradients (14 atoms, 320 k-points): 1.8 min on 16 vCPUs (Intel Xeon).", "r²SCAN single point with electric field gradients on a coarser k-mesh as a check (14 atoms, 144 k-points): 99 s on 4 vCPUs (Intel Xeon).", "r²SCAN single point (14 atoms, 144 k-points): 39 s on 16 vCPUs (Intel Xeon).", "Together these used 45 vCPU-minutes."]}}